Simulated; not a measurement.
{"material": "P31c Si₃N₄(10-10) on Pm-3m NiAl(110), which rearranged", "what": "A dielectric film's permittivity, and the inverse capacitance of its ideal interface, calculated in r²SCAN+rVV10", "check_against_measurements": "The interface capacitance from this method failed its check against measurements, so it is only an ideal, abrupt interface's and shouldn't be taken for a real device's. On six measured capacitors it did worse than guessing, being about 60 m²/F too low for two of amorphous Al₂O₃, for which sapphire stood in, and from 7 too low to 9 too high for the others. The permittivities were far better than guessing, but also missed the bars that were set beforehand: the static one through a few crystals with soft modes, and the electronic one narrowly.", "cell": {"method": "Both lattices are from r²SCAN+rVV10 in VASP, and the electrode is strained to fit the film. This is the pair's smallest fit, whose faces needn't be those that would grow. The learned potential PET-MAD, with D3's dispersion, relaxed 32 placings and chose the endings and how the two lie. r²SCAN+rVV10 in our DFT code then relaxed the stack to 0.01 eV/Å, within any symmetry that it nearly had, and with the electrode's last 3 Å held where that potential left it. The DFT runs have no spin. It wasn't searched for unstable modes, and nothing tests whether the two would react.", "film": {"bulk_lattice_lengths_A": [7.744, 7.744, 5.614], "atoms": 112, "thickness_between_outer_atoms_A": 25.9, "plane_at_the_interface_before_relaxing": "1 Si"}, "electrode": {"bulk_lattice_lengths_A": [2.857, 2.857, 2.857], "atoms": 40, "thickness_between_outer_atoms_A": 10.1, "plane_at_the_interface_before_relaxing": "4 Ni and 4 Al", "strain_in_the_plane": "−1.8% and −4.2%"}, "shortest_distance_across": "1.82 Å, from the electrode's Al to the film's N"}, "warnings": ["Some of these results are doubtful; see the notes after them."], "with_frozen_ions": {"method": "r²SCAN+rVV10, with electrons and then holes drawn in by a charged sheet over the film. The ions are frozen.", "program": "our DFT code", "no_value": "The gate changed the filling of the film's own levels by more than our limit, which is 2% of the added carriers, with both electrons and holes. That says nothing of a real stack's leakage, since this functional's gaps are too narrow and the levels may belong to the film's cut faces."}, "bulk_crystal": {"method": "The dielectric response of the film's bulk crystal in r²SCAN+rVV10, along the film's normal, at 0 K and in a fixed cell", "program": "our DFT code", "known_error": "Against measurements, the electronic value was 5% too high on average (41 crystals). The static one was a median of 5% off (43), but up to 60% too high where a mode is soft, and over three times too high in rutile.", "pressure_at_this_lattice_GPa": 0.0, "static_permittivity": 7.84, "electronic_permittivity": 4.07}, "structure": {"about": "As relaxed above. The first 112 atoms are the film's.", "cell_in_the_plane_A": [[5.614, 0.0], [0.0, 7.744]], "symbols": "Si Si N N N N N Si Si Si Si N N N N N N Si Si Si Si N N N N N Si Si Si Si N N N N N Si Si Si Si N N N N N N Si Si Si Si N N N N N Si Si Si Si N N N N N Si Si Si Si N N N N N N Si Si Si Si N N N N N Si Si Si Si N N N N N Si Si Si Si N N N N N N Si Si Si Si N N N N N Si Si Ni Al Ni Al Ni Al Ni Al Ni Al Ni Al Ni Al Ni Al Ni Al Ni Al Ni Al Ni Al Ni Al Ni Al Ni Al Ni Al Ni Al Ni Al Ni Al Ni Al", "positions_A": "5.65 4.76 41.99; 2.73 6.33 41.36; 1.67 5.06 41.84; 4.36 5.63 41.52; 2.28 7.83 41.72; 0.16 3.15 41.49; 3.03 2.57 41.14; 1.76 3.57 40.88; 4.53 2.68 40.38; 4.49 5.57 39.70; 2.74 0.97 40.41; 4.42 1.11 39.71; 2.98 6.29 39.55; 1.66 3.98 39.20; 4.54 3.94 39.19; 0.25 6.42 39.21; 1.54 1.23 39.10; 5.66 0.36 38.80; 1.68 5.61 38.68; 1.68 2.66 38.12; 4.51 3.64 37.51; 0.29 2.75 37.09; 3.08 2.74 37.11; 5.38 0.13 37.08; 1.62 5.71 36.95; 4.40 5.15 36.66; 5.68 6.31 36.40; 5.67 1.44 35.98; 2.87 5.33 35.82; 2.86 2.39 35.43; 1.59 1.26 35.15; 4.39 1.77 34.86; 2.56 3.98 34.79; 0.27 6.65 34.71; 3.09 6.60 34.66; 1.70 7.53 34.25; 4.51 6.53 33.68; 4.51 1.73 33.13; 2.87 4.20 33.10; 4.41 5.00 32.86; 3.09 2.56 32.57; 1.71 7.84 32.55; 4.52 7.84 32.55; 0.28 2.55 32.53; 1.60 5.00 32.25; 5.68 4.19 32.00; 1.71 1.73 31.97; 1.71 6.53 31.43; 4.52 7.53 30.85; 0.29 6.60 30.43; 3.09 6.63 30.41; 5.36 3.97 30.32; 1.60 1.79 30.24; 4.40 1.26 29.93; 5.68 2.40 29.66; 5.68 5.32 29.28; 2.87 1.45 29.11; 2.87 6.27 28.73; 1.60 5.13 28.46; 4.40 5.66 28.15; 2.56 7.84 28.08; 0.28 2.76 27.98; 3.09 2.73 27.96; 1.71 3.66 27.55; 4.51 2.66 26.96; 4.52 5.60 26.42; 2.87 0.32 26.39; 4.40 1.13 26.15; 3.10 6.43 25.86; 1.71 3.97 25.85; 4.52 3.97 25.84; 0.29 6.43 25.83; 1.60 1.13 25.54; 5.68 0.32 25.30; 1.71 5.60 25.27; 1.70 2.66 24.73; 4.51 3.66 24.14; 0.28 2.73 23.73; 3.08 2.78 23.70; 5.37 0.10 23.61; 1.60 5.66 23.54; 4.41 5.13 23.22; 5.69 6.27 22.95; 5.68 1.44 22.58; 2.87 5.33 22.41; 2.85 2.41 22.02; 1.58 1.26 21.72; 4.39 1.79 21.48; 2.54 3.99 21.36; 0.30 6.63 21.27; 3.10 6.62 21.25; 1.71 7.52 20.80; 4.52 6.56 20.27; 4.53 1.76 19.77; 2.87 4.23 19.68; 4.41 5.03 19.46; 3.11 2.57 19.20; 1.74 7.82 19.08; 4.54 0.14 19.16; 0.31 2.59 19.25; 1.62 5.01 18.73; 5.68 4.20 18.63; 1.70 1.74 18.68; 1.75 6.53 17.82; 4.55 7.62 17.45; 0.31 6.73 16.87; 3.24 6.60 16.90; 5.15 3.96 17.02; 1.66 1.99 16.97; 4.48 1.38 16.59; 0.18 2.58 16.19; 3.09 2.34 16.12; 3.17 2.73 6.19; 4.57 0.80 6.00; 3.16 0.79 8.18; 4.57 2.73 8.14; 3.16 2.72 10.10; 4.57 0.78 10.20; 3.20 0.78 12.25; 4.56 2.74 12.11; 3.19 2.85 14.07; 4.57 0.87 14.42; 3.17 6.60 6.19; 4.57 4.67 6.00; 3.16 4.66 8.18; 4.57 6.60 8.14; 3.18 6.59 10.35; 4.57 4.68 10.20; 3.16 4.67 12.23; 4.57 6.54 12.57; 3.11 6.64 14.62; 4.62 5.43 16.10; 0.36 2.73 6.19; 1.76 0.80 6.00; 0.36 0.79 8.18; 1.76 2.73 8.14; 0.37 2.72 10.10; 1.76 0.76 10.22; 0.32 0.77 12.23; 1.77 2.72 12.11; 0.34 2.79 14.03; 1.75 0.90 14.20; 0.36 6.60 6.19; 1.76 4.67 6.00; 0.36 4.66 8.18; 1.76 6.60 8.14; 0.34 6.59 10.35; 1.76 4.69 10.21; 0.36 4.66 12.22; 1.76 6.60 12.43; 0.42 6.67 14.60; 1.73 4.66 14.31"}, "notes_on_the_results": {"warnings": ["The electrode's bonds have changed by 0.25 Å rms since it was joined, so it may no longer have the named structure.", "At the interface, 1 Al of the electrode's atoms lost at least half of their bonds within it."]}, "run_times": ["structure search with the learned potential PET-MAD and D3 (152 atoms): 486 s on 16 vCPUs (AMD EPYC).", "r²SCAN+rVV10 relaxation of the stack in our DFT code (152 atoms): 412 s on 32 vCPUs (AMD EPYC).", "r²SCAN+rVV10 gating of the stack with frozen ions in our DFT code, 2 runs (152 atoms): 764 to 772 s each on 16 vCPUs (AMD EPYC).", "r²SCAN+rVV10 dielectric response of the bulk crystal in our DFT code (28 atoms): 87 s on 16 vCPUs (AMD EPYC)."]}